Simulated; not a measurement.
{"formula": "La3YAl2", "space_group": "Pmc2_1", "property": "optical response and colour of a metal", "method": {"name": "r²SCAN", "program": "dft", "known_error": "In our tests on 21 metals, its reflectance near 633 nm missed the measured one by 4 percentage points in the median, but by 19 to 28 in copper, TiN and AuAl₂, and in an earlier test by 38 in VN."}, "notes": ["The spectrum is that of independent particles, without local fields or spin–orbit coupling. The free electrons' damping isn't calculated, but taken as 0.1 eV. The transitions between bands are smeared by 0.1 eV, and their lifetimes, which would smooth peaks and dips, are left out.", "A reflectance is a flat surface's at normal incidence, and the colour is that of its mirror reflection in daylight. They and ε are means over polarisations. The film is free-standing and has that mean ε, and the sunlight is AM1.5G. The sphere is far smaller than the wavelength, and a value for a range is a mean over photon energy.", "r²SCAN misplaces the f levels of La, so the transitions from or to them are unreliable.", "The lowest plasmon is taken as the first energy at which ε₁ rises through zero with an ε₂ under 2, or under 5 if that zero is sharp. The strongest peak of energy loss can lie far higher. Over 8 eV ε₁ often grazes zero, so the plasmon can be many eV wide, and another zero could have counted. Its energy hasn't been tested against measurement."], "values": {"unscreened_plasma_energy_of_free_electrons_eV": 1.93, "least_unscreened_plasma_energy_over_polarisations_eV": 1.79, "polarisation_of_plasmon_and_onset": "along b", "lowest_plasmon_eV": 11.65, "interband_onset_eV": null, "reflectance_percent": {"450 nm": 59, "550 nm": 59, "633 nm": 61, "650 nm": 61}, "permittivity_at_633_nm": {"ε1": -5.5, "ε2": 24}, "interband_ε2": {"0.5 eV": 50, "0.75 eV": 48, "1 eV": 45, "1.25 eV": 34, "1.5 eV": 31, "2 eV": 23, "3 eV": 12, "5 eV": 5.1}, "plasmonic_quality_−ε1/ε2_at_633_nm": 0.23, "colour_CIELAB": {"L*": 82, "a*": 1, "b*": 0, "C*": 1}, "sunlight_absorbed_by_an_opaque_piece_percent": 39, "daylight_through_a_10_nm_film_percent": 21, "width_of_hyperbolic_range_eV": 0.0, "absorption_of_a_small_sphere_in_water_um2_per_um3": {"400 to 700 nm": 15, "700 to 1350 nm": 4.2}, "mean_interband_ε2_from_800_to_2500_nm": 41}, "structure": {"cell": {"a": 5.294, "b": 9.922, "c": 6.835}, "sites": [["La", "2a", 0, 0.0505, 0], ["La", "2a", 0, 0.3308, 0.328], ["La", "2b", 0.5, 0.1747, 0.7275], ["Y", "2b", 0.5, 0.4504, 0.0425], ["Al", "2a", 0, 0.3569, 0.8162], ["Al", "2b", 0.5, 0.1525, 0.2375]], "relaxed_in": "r²SCAN", "starting_structure": "a calculated one from the Alexandria database"}, "ground_state": {"method": "r²SCAN", "program": "dft", "energy_above_hull_meV_per_atom": 29, "magnetic_order": "none"}, "notes_on_the_results": {"notes": ["The free electrons' plasma energy is 1.93 eV (1.8 along a, 2.2 along b and 1.8 along c). The plasmon is given for light polarised along b, where the crystal conducts best. That polarisation's ε₁ first rises through zero at 0.46 eV, but with an ε₂ of 59 that is too damped to count as a plasmon. The lowest zero that is sharp, or has little loss, is the plasmon at 11.65 eV.", "For light polarised along b, the ε₂ of the transitions between bands is already over 1 at 0.3 eV, the lowest energy that is looked at, so no onset is given. A clear window, in which it stays under 1 just above the plasmon, is looked for only where the plasmon lies under 5 eV.", "At 633 nm, depending on the polarisation, it reflects 58% along a, 64% along b and 60% along c, a contrast of 6 points.", "The absorption of a small sphere of it in water has no strong, clear peak between 0.5 and 5 eV, but rises to 99 μm² per μm³ by 5 eV. The sphere's plasmon needs ε₁ near −3.5 and a small ε₂.", "From 1.15 eV to 1.44 eV, ε₁ is negative for one polarisation and positive for another, and that is the widest of several such stretches. But to count as hyperbolic it has to be larger in size than ε₂ in both, and no such range is 0.05 eV wide. Within that stretch it comes nearest at 1.24 eV, where ε is 0.64 + 33i along a, 5.6 + 34i along b and −1.8 + 36i along c."]}, "run_times": {"this_property": ["r²SCAN single point with independent-particle optics (12 atoms, 180 k-points, 90-point k-mesh for the optics, 231 bands, k·p interpolation between the k-points): 4.0 min on 4 vCPUs (AMD EPYC)."]}}